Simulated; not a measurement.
{"formula": "TiBe12", "space_group": "I4/mmm", "property": "relaxed structure and ground state", "method": {"name": "rVV10", "program": "VASP 6.6.1", "in_general": "The crystal is relaxed with density functional theory in VASP, a plane-wave PAW code, using rVV10, a nonlocal van der Waals functional, with spin. DFT starts from a learned potential's guess (PET-MAD or PET-OMat) where that lies near the starting structure, and from the starting structure too where the guess goes far. A few collinear magnetic orders are tried wherever a moment survives, and the relaxation keeps the starting symmetry unless such an order lowers it. All this is at 0 K, for perfectly ordered crystals, without zero-point energy, spin–orbit coupling or a Hubbard U. VASP gives the energies, forces and stresses, and our own optimiser moves the atoms and the cell, with the stress corrected for the finite cutoff."}, "structure": {"cell": {"a": 7.309, "c": 4.124}, "sites": [["Ti", "2a", 0, 0, 0], ["Be", "8f", 0.25, 0.25, 0.25], ["Be", "8i", 0.3518, 0, 0], ["Be", "8j", 0.282, 0.5, 0]], "relaxed_in": "rVV10", "starting_structure": "a calculated one from the Materials Project", "before_relaxation": {"space_group": "I4/mmm", "cell": {"a": 7.325, "c": 4.164}, "sites": [["Ti", "2a", 0, 0, 0], ["Be", "8f", 0.25, 0.25, 0.25], ["Be", "8i", 0.3508, 0, 0], ["Be", "8j", 0.2829, 0.5, 0]]}}, "values": {"volume_Å3_per_atom": 8.47, "density_g_per_cm3": 2.35, "formation_energy_eV_per_atom": -0.144, "band_gap_eV": 0.0, "magnetic_order": "none"}, "notes_on_the_results": {"notes": ["Relaxed TiBe₁₂: space group I4/mmm, 13 atoms in the primitive cell, 8.47 Å³ per atom, 2.35 g/cm³", "Neighbours: Ti has 20 Be (4 at 2.57, 8 at 2.61 and 8 at 2.78 Å). Be1 has 10 Be (2 at 2.06, 4 at 2.11 and 4 at 2.23 Å) and 2 Ti at 2.78 Å [icosahedron]. Be2 has 13 Be at 2.17 to 2.57 Å and 1 Ti at 2.57 Å. Be3 has 10 Be at 2.11 to 2.33 Å and 2 Ti at 2.61 Å [distorted icosahedron].", "Formation energy: −0.144 eV per atom, from hcp Ti (space group P6_3/mmc) and hcp Be (space group P6_3/mmc).", "Magnetism: no moments survive from a start with parallel spins.", "Band gap (rVV10): none, so it is a metal. The density of states at the Fermi level, averaged over about 0.1 eV, is 0.23 per eV per atom."]}, "run_times": {"this_calculation": ["VASP, rVV10 single point, 2 runs (13 atoms): 27 s (45 k-points, spin-polarised, light settings) and 56 s (500 k-points) on 16 vCPUs (AMD EPYC).", "The learned potential PET-OMat, finite-difference Hessian to precondition DFT's relaxation, 2 runs (13 atoms): 9 to 15 s each on 4 vCPUs (AMD EPYC).", "VASP, rVV10 relaxation, 2 runs (13 atoms): 2.0 min (500 k-points, 3 steps) and 2.2 min (160 k-points, 4 steps) on 16 vCPUs.", "VASP, rVV10 single point with band energies (13 atoms, 384 k-points, bands at 140 k-points): 96 s on 16 vCPUs (AMD EPYC).", "Together these used 2.0 vCPU-hours."]}}